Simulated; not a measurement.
{"formula": "LaAu3(CN)6·3H2O", "space_group": "P6_3/mcm", "property": "spin–orbit splittings at the band edges", "method": {"name": "r²SCAN with spin–orbit coupling", "program": "dft", "known_error": "In our tests on 11 semiconductors with no atom heavier than tellurium, r²SCAN's split-off energies were typically 5% under the measured ones (in Carrier and Wei, arXiv:cond-mat/0403409), while its gaps are usually too narrow, and its spin splittings have had only one test against measurement (Sakano et al., arXiv:1205.3005)."}, "notes": ["The bands, and so the gap, were made self-consistent with spin–orbit coupling, with no atom moved.", "The crystal has an inversion, which with time reversal keeps every level twofold, so no band's spins are split.", "The remaining notes are on the crystal's structure and ground state.", "In our tests on compounds of Rh, Ir, Pd, Pt or Au with oxygen or a halogen, the gap in r²SCAN+rVV10 was typically 30 to 50% narrower than HSE06's, which may itself be too wide.", "With spin–orbit coupling a gap in r²SCAN+rVV10 is usually too narrow, so it needn't be nearer the real one than the gap without."], "caution": "The crystal's structure or ground state is in some doubt; see the notes after the results.", "values": {"r²SCAN_gap_without_the_coupling_eV": 1.87, "r²SCAN_gap_with_the_coupling_eV": 1.56, "valence_top_at": "Γ", "conduction_bottom_at": "Γ", "valence_spin_splitting_meV": 0, "valence_spin_splitting_coefficient_α_eV_Å": 0, "conduction_spin_splitting_meV": 0, "conduction_spin_splitting_coefficient_α_eV_Å": 0}, "structure": {"cell": {"a": 6.427, "c": 19.101}, "sites": [["La", "2a", 0, 0, 0.25], ["Au", "6f", 0.5, 0, 0], ["C", "12k", 0.3629, 0, 0.0927], ["O", "6g", 0.6132, 0, 0.25], ["N", "12k", 0.2809, 0, 0.1469], ["H", "12k", 0.4774, 0, 0.7092]], "relaxed_in": "r²SCAN+rVV10", "starting_structure": "a measured one from the Crystallography Open Database"}, "ground_state": {"method": "r²SCAN+rVV10", "program": "dft", "energy_above_hull_meV_per_atom": 268, "magnetic_order": "none"}, "notes_on_the_results": {"notes": ["Without the coupling, neither edge is a threefold level that lies clear of the other bands, so no split-off energy is given.", "The remaining notes are on the crystal's structure and ground state.", "Its volume ends 5% smaller than in the measured structure from which it began.", "The ground state's band edges weren't searched for again with spin–orbit coupling, so its gap with that may be too wide."]}, "run_times": {"this_property": ["r²SCAN single point (50 atoms, 32 k-points): 21 s on 4 vCPUs (AMD EPYC).", "r²SCAN single point (50 atoms, 72 k-points): 17 s on 16 vCPUs (Intel Xeon).", "r²SCAN single point with band energies, 2 runs (50 atoms, 32 k-points): 16 s (bands at 3 k-points) and 22 s (bands at 40 k-points) on 16 vCPUs.", "r²SCAN+SOC single point with band energies (50 atoms, 32 k-points, with a search for the band edges over many further k-points): 35 s on 16 vCPUs (AMD EPYC).", "Together these used 25 vCPU-minutes."]}}